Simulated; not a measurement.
{"formula": "InBi5", "space_group": "Cmmm", "property": "optical response and colour of a metal", "method": {"name": "r²SCAN+rVV10", "program": "dft", "known_error": "In our tests on 21 metals, its reflectance near 633 nm missed the measured one by 4 percentage points in the median, but by 19 to 28 in copper, TiN and AuAl₂, and in an earlier test by 38 in VN."}, "notes": ["The spectrum is that of independent particles, without local fields or spin–orbit coupling. The free electrons' damping isn't calculated, but taken as 0.1 eV. The transitions between bands are smeared by 0.1 eV, and their lifetimes, which would smooth peaks and dips, are left out.", "A reflectance is a flat surface's at normal incidence, and the colour is that of its mirror reflection in daylight. They and ε are means over polarisations. The film is free-standing and has that mean ε, and the sunlight is AM1.5G. The sphere is far smaller than the wavelength, and a value for a range is a mean over photon energy.", "The lowest plasmon is taken as the first energy at which ε₁ rises through zero with an ε₂ under 2, or under 5 if that zero is sharp. The strongest peak of energy loss can lie far higher. Over 8 eV ε₁ often grazes zero, so the plasmon can be many eV wide, and another zero could have counted. Its energy hasn't been tested against measurement."], "caution": "The crystal's structure or ground state is in some doubt; see the notes after the results.", "structure": {"cell": {"a": 5.263, "b": 17.145, "c": 4.099}, "sites": [["In", "2a", 0, 0, 0], ["Bi", "2c", 0.5, 0, 0.5], ["Bi", "4i", 0, 0.3494, 0], ["Bi", "4j", 0, 0.1885, 0.5]], "relaxed_in": "r²SCAN+rVV10", "starting_structure": "a calculated one from the Alexandria database"}, "values": {"unscreened_plasma_energy_of_free_electrons_eV": 6.4, "least_unscreened_plasma_energy_over_polarisations_eV": 5.68, "polarisation_of_plasmon_and_onset": "along a", "lowest_plasmon_eV": 13.04, "interband_onset_eV": null, "reflectance_percent": {"450 nm": 74, "550 nm": 76, "633 nm": 79, "650 nm": 79}, "permittivity_at_633_nm": {"ε1": -27, "ε2": 25}, "interband_ε2": {"0.5 eV": 142, "0.75 eV": 94, "1 eV": 73, "1.25 eV": 62, "1.5 eV": 45, "2 eV": 24, "3 eV": 13, "5 eV": 2.9}, "plasmonic_quality_−ε1/ε2_at_633_nm": 1.1, "colour_CIELAB": {"L*": 90, "a*": 1, "b*": 2, "C*": 2}, "sunlight_absorbed_by_an_opaque_piece_percent": 20, "daylight_through_a_10_nm_film_percent": 15, "width_of_hyperbolic_range_eV": 0.0, "absorption_of_a_small_sphere_in_water_um2_per_um3": {"400 to 700 nm": 8.4, "700 to 1350 nm": 1.9}, "mean_interband_ε2_from_800_to_2500_nm": 79}, "ground_state": {"method": "r²SCAN+rVV10", "program": "dft", "energy_above_hull_meV_per_atom": 163, "magnetic_order": "none"}, "notes_on_the_results": {"notes": ["The free electrons' plasma energy is 6.40 eV (6.7 along a, 5.7 along b and 6.7 along c). The plasmon is given for light polarised along a, where the crystal conducts best. With the transitions between bands, the lowest plasmon lies at 13.04 eV, where that polarisation's ε₁ rises through zero and ε₂, with the free electrons' part, is 0.62.", "For light polarised along a, the ε₂ of the transitions between bands is already over 1 at 0.3 eV, the lowest energy that is looked at, so no onset is given. A clear window, in which it stays under 1 just above the plasmon, is looked for only where the plasmon lies under 5 eV.", "At 633 nm, depending on the polarisation, it reflects 82% along a, 77% along b and 78% along c, a contrast of 5 points.", "The absorption of a small sphere of it in water has no strong, clear peak between 0.5 and 5 eV, but rises to 96 μm² per μm³ by 5 eV. The sphere's plasmon needs ε₁ near −3.5 and a small ε₂.", "The remaining notes are on the crystal's structure and ground state.", "Started from a learned potential's guess instead, DFT relaxes the crystal into another form, with space group Cmmm and 31.86 Å³ per atom, which is 7 meV per atom lower, and which the energy above the hull doesn't count."]}, "run_times": {"this_property": ["r²SCAN+rVV10 single point with independent-particle optics (6 atoms, 320 k-points, 160-point k-mesh for the optics, 98 bands, k·p interpolation between the k-points): 67 s on 4 vCPUs (Intel Xeon)."]}}